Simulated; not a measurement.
{"formula": "CsTl2ZrBr8", "space_group": "P2/m", "property": "plasma frequency and Fermi velocity", "method": {"name": "r²SCAN+rVV10", "program": "The DFT code and BoltzTraP2 26.3.1", "known_error": "In our tests on 28 metals, its plasma frequencies missed the measured ones by 13% in the median and were mostly too high, most of all in the magnets Fe and FeSn, at 1.7 and 2.6 times the measured."}, "notes": ["BoltzTraP2 interpolated the bands from 2158 irreducible k-points. The sums over the Fermi surface are at 300 K, without spin–orbit coupling. The plasma frequency is Drude's, unscreened. All electrons are taken to have one mean free path λ, which isn't calculated. Correlations that make electrons heavier are left out."], "caution": "Some of these results are doubtful; see the notes after them.", "structure": {"cell": {"a": 5.989, "b": 7.32, "c": 9.499, "beta": 107.97}, "sites": [["Cs", "1a", 0, 0, 0], ["Tl", "2n", 0.3376, 0.5, 0.6855], ["Zr", "1c", 0, 0, 0.5], ["Br", "2m", 0.3676, 0, 0.741], ["Br", "2n", 0.2451, 0.5, 0.001], ["Br", "4o", 0.1789, 0.2527, 0.371]], "relaxed_in": "r²SCAN+rVV10", "starting_structure": "a calculated one from the Alexandria database"}, "values": {"plasma_frequency_eV": 2.02, "rms_fermi_velocity_1e5_m_per_s": 10.6, "resistivity_times_mean_free_path_1e-16_ohm_m2": 128, "lowest_plasma_frequency_eV": 0.01, "highest_plasma_frequency_eV": 3.49, "resistivity_times_mean_free_path_along_best_axis_1e-16_ohm_m2": 42.7, "resistivity_times_mean_free_path_along_worst_axis_1e-16_ohm_m2": null}, "ground_state": {"method": "r²SCAN+rVV10", "program": "dft", "energy_above_hull_meV_per_atom": 50, "magnetic_order": "none"}, "notes_on_the_results": {"notes": ["The plasma frequency is 3.49 eV along a, 0.03 normal to the ab plane and 0.01 along b, with a root mean square of 2.02. On their own k-mesh, these sums have 0.045 states per eV and atom at the Fermi level.", "The resistivity times λ is 42.7 × 10⁻¹⁶ Ω m² along a, over 100000 normal to the ab plane and over 100000 along b, with a harmonic mean of 128. A product of over 999 isn't given as a value, since it is only rough, and the k-mesh's noise can make it far too low.", "A plasma frequency under 0.2 eV may be mostly the k-mesh's noise.", "Its free electrons move almost only along one direction. Such a metal often opens a gap by a Peierls distortion, which needs a larger cell or less symmetry than the relaxation allows.", "The remaining notes are on the crystal's structure and ground state.", "The crystal's relaxation began in space group P-1 with 12 atoms in the primitive cell, and ended within 0.03 Å of the higher symmetry of space group P2/m.", "The ground state's Fermi level lies about 1.1 eV below a gap of about 0.7 eV, with 1 hole between them for every 12 atoms.", "In our runs, under 1% of the halogen-rich crystals that began from a measured structure were metals without moments. So the real crystal may distort, split its valences or take moments, and have a gap, though HSE06 seldom opened one in such a metal's own structure."]}, "run_times": {"this_property": ["r²SCAN+rVV10 single point with band energies, 8 runs (12 atoms, 128 k-points): from 24 s (bands at 114 k-points) to 2.2 min (bands at 1,079 k-points) on 16 vCPUs (Intel Xeon), summing to 6.9 min.", "BoltzTraP2, band interpolation and Boltzmann transport, 4 runs (12 atoms, 1 band): from 3 s (114 irreducible k-points) to 34 s (2,158 irreducible k-points) on 4 vCPUs (AMD EPYC), summing to 44 s.", "Together these used 1.9 vCPU-hours."]}}